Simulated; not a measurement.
{"formula": "BaYCuTeSe2", "space_group": "Cmcm", "property": "phonon spectrum", "method": {"name": "harmonic phonons by finite displacements in r²SCAN+rVV10", "program": "Our DFT code for the forces and phonopy 4.13 for the interpolation, with our own scripts for the force constants and sums", "known_error": "In our tests of r²SCAN, 11 of 136 crystals with a measured structure had an imaginary mode, and in 7 crystals whose lowest mode was at 20i to 73i cm⁻¹, VASP's lay within 9 cm⁻¹ of it."}, "notes": ["The force constants are from frozen waves at 6 distinct wavevectors, on a superlattice that is at least 8 Å across.", "The LO–TO splitting is from Born charges and ε∞ found by perturbation theory in our DFT code with r²SCAN.", "The optical frequencies at Γ are without the shift of the longitudinal modes.", "The zone's boundary is listed only where a wave doubles the cell.", "The dispersion's lines are in the reciprocal axes of the conventional cell, and run from Γ up to the wave that doubles the primitive cell. A point with * is interpolated, which is least sure for the lowest branches, and can make a real mode imaginary. At ζ = 0 the longitudinal modes have their shift for that direction. On a superlattice under 10 Å across, a low mode with * can be off by half or more, as one was in our test of HfVGe.", "A negative frequency is an imaginary one.", "Wavevectors q are in the reciprocal axes of the conventional cell. After ≡ comes the shortest equivalent one.", "The values leave out spin–orbit coupling.", "The remaining notes are on the crystal's structure and ground state.", "r²SCAN+rVV10 puts Cu's and Ag's filled d levels too high, so such a compound's gap is typically 0.6 to 1.1 eV too narrow, and can close."], "caution": "Some of these results are doubtful; see the notes after them.", "values": {"has_imaginary_modes": true, "most_imaginary_frequency_cm-1": -25, "most_imaginary_at": "q = (1, 0, 0) ≡ (0, 1, 0)", "highest_frequency_cm-1": 215, "optical_frequencies_at_gamma_cm-1": [28, 47, 54, 55, 60, 63, 74, 80, 85, 89, 92, 96, 102, 107, 130, 131, 132, 135, 142, 142, 143, 143, 145, 154, 156, 162, 164, 164, 170, 176, 182, 190, 202], "highest_longitudinal_frequency_at_gamma_cm-1": 215, "frequencies_at_zone_boundary_cm-1": {"q = (1, 0, 0) ≡ (0, 1, 0)": [-25, 36, 45, 54, 55, 55, 57, 61, 62, 64, 71, 74, 76, 87, 98, 106, 108, 130, 130, 132, 142, 143, 143, 145, 147, 149, 155, 157, 159, 161, 165, 176, 176, 189, 192, 207], "q = (0, 0, 1/2)": [-10, -10, 31, 31, 49, 49, 63, 63, 73, 73, 89, 89, 89, 89, 99, 99, 106, 106, 133, 133, 142, 142, 142, 142, 144, 144, 156, 156, 165, 165, 170, 170, 187, 187, 209, 209], "q = (1, 0, 1/2) ≡ (0, 1, 1/2)": [33, 33, 51, 51, 52, 52, 56, 56, 61, 61, 81, 81, 82, 82, 97, 97, 114, 114, 131, 131, 142, 142, 145, 145, 146, 146, 158, 158, 162, 162, 165, 165, 192, 192, 200, 200], "q = (1/2, 1/2, 1/2)": [50, 50, 56, 56, 66, 66, 74, 74, 89, 89, 92, 92, 99, 99, 106, 106, 127, 127, 136, 136, 142, 142, 146, 146, 154, 154, 159, 159, 161, 161, 164, 164, 180, 180, 183, 183], "q = (1/2, 1/2, 0)": [51, 52, 54, 55, 57, 64, 68, 72, 82, 88, 92, 92, 92, 103, 114, 118, 128, 130, 132, 138, 140, 144, 145, 148, 153, 153, 158, 160, 161, 165, 165, 166, 174, 174, 182, 184]}, "dispersion_cm-1": {"(ζ, 0, 0)": {"ζ = 0": [0, 0, 0, 28, 47, 54, 55, 60, 64, 74, 80, 85, 89, 93, 96, 102, 107, 130, 131, 132, 135, 142, 142, 143, 143, 154, 156, 162, 164, 164, 170, 176, 182, 190, 202, 203], "ζ = 1/2*": [50, 53, 54, 57, 58, 64, 68, 70, 79, 91, 91, 92, 93, 103, 114, 118, 128, 132, 133, 134, 143, 143, 145, 148, 153, 153, 158, 160, 162, 163, 166, 166, 174, 174, 182, 184], "ζ = 1": [-25, 36, 45, 54, 55, 55, 57, 61, 62, 64, 71, 74, 76, 87, 98, 106, 108, 130, 130, 132, 142, 143, 143, 145, 147, 149, 155, 157, 159, 161, 165, 176, 176, 189, 192, 207]}, "(0, ζ, 0)": {"ζ = 0": [0, 0, 0, 28, 47, 54, 55, 60, 63, 74, 80, 85, 92, 94, 96, 102, 123, 130, 131, 134, 135, 142, 142, 143, 143, 145, 156, 158, 162, 164, 164, 170, 176, 182, 199, 213], "ζ = 1/2*": [-16, 29, 32, 36, 50, 54, 55, 60, 61, 74, 75, 80, 81, 90, 100, 105, 116, 130, 131, 133, 138, 142, 142, 144, 146, 146, 156, 156, 161, 163, 166, 170, 176, 188, 195, 210], "ζ = 1": [-25, 36, 45, 54, 55, 55, 57, 61, 62, 64, 71, 74, 76, 87, 98, 106, 108, 130, 130, 132, 142, 143, 143, 145, 147, 149, 155, 157, 159, 161, 165, 176, 176, 189, 192, 207]}, "(0, 0, ζ)": {"ζ = 0": [0, 0, 0, 32, 47, 54, 55, 60, 63, 78, 80, 85, 89, 92, 96, 105, 107, 130, 131, 132, 135, 142, 142, 143, 143, 145, 154, 162, 164, 164, 166, 170, 182, 190, 202, 215], "ζ = 1/4*": [-11, 16, 18, 33, 42, 54, 61, 63, 63, 78, 81, 86, 89, 91, 95, 106, 107, 117, 131, 134, 139, 142, 143, 143, 143, 145, 154, 160, 164, 164, 169, 169, 183, 189, 204, 213], "ζ = 3/8*": [-13, 9, 24, 37, 42, 53, 62, 63, 68, 76, 85, 87, 89, 90, 95, 105, 106, 109, 132, 133, 140, 142, 142, 142, 143, 144, 154, 158, 165, 165, 169, 169, 185, 188, 206, 211], "ζ = 1/2": [-10, -10, 31, 31, 49, 49, 63, 63, 73, 73, 89, 89, 89, 89, 99, 99, 106, 106, 133, 133, 142, 142, 142, 142, 144, 144, 156, 156, 165, 165, 170, 170, 187, 187, 209, 209]}}, "density_of_states": {"bin_width_cm-1": 20, "percent_of_modes": [1, 2, 12, 11, 13, 9, 10, 20, 15, 6, 1], "percent_imaginary": 0.2}, "mean_frequency_cm-1": null, "zero_point_energy_meV_per_atom": null, "vibrational_entropy_J_per_K_mol_atoms": null, "isochoric_heat_capacity_J_per_K_mol_atoms": null}, "structure": {"cell": {"a": 4.211, "b": 14.361, "c": 11.127}, "sites": [["Ba", "4c", 0, 0.2317, 0.25], ["Y", "4a", 0, 0, 0], ["Cu", "4c", 0, 0.5294, 0.25], ["Te", "4c", 0, 0.9194, 0.25], ["Se", "8f", 0, 0.3729, 0.5679]], "relaxed_in": "r²SCAN+rVV10", "starting_structure": "a calculated one from the Open Quantum Materials Database"}, "ground_state": {"method": "r²SCAN+rVV10", "program": "our DFT code", "energy_above_hull_meV_per_atom": 33, "magnetic_order": "none"}, "notes_on_the_results": {"notes": ["There are imaginary modes at 2 of the 6 wavevectors that were calculated. The lowest calculated mode is 25i cm⁻¹ at the zone-boundary point q = (1, 0, 0) ≡ (0, 1, 0). It has 32% of its kinetic energy on Ba, 27% on Se, 18% on Te and 16% on Y, and moves the atoms mostly along c. Ba moves furthest. So the crystal would probably distort at 0 K, unless zero-point motion prevents it. Heat can make such a structure stable, which harmonic phonons can't show.", "The sums over the modes don't count as values, since they need every mode to be real. With every imaginary mode, which is 0.2% of all, taken as a real one of the same size, the sums over the zone give a mean frequency of 118 cm⁻¹, a zero-point energy of 22.0 meV per atom, and at 298 K an entropy of 41.9 and a heat capacity of 24.2 J/(K·mol of atoms)."]}, "run_times": {"this_property": ["Our DFT code, r²SCAN+rVV10 single point (12 atoms, 96 k-points): 21 s on 4 vCPUs (AMD EPYC).", "Our DFT code, r²SCAN+rVV10 single point, 55 runs: from 12 s (12 atoms, 96 k-points) to 59 s (24 atoms, 48 k-points) on 16 vCPUs (AMD EPYC), summing to 27 min.", "Our DFT code, r²SCAN DFPT permittivity and Born charges with their ground state (12 atoms, 80 k-points, 240-point k-mesh for the density and further k-points of its own for the field's response): 1.8 min on 16 vCPUs (AMD EPYC).", "phonopy, phonon spectrum and thermal properties from given force constants (12 atoms): 3 s on 4 vCPUs (AMD EPYC).", "phonopy, phonon density of states from given force constants (12 atoms): 2 s on 4 vCPUs (AMD EPYC).", "phonopy, phonon dispersion from given force constants (12 atoms): 2 s on 4 vCPUs (AMD EPYC).", "Together these used 7.7 vCPU-hours."]}}